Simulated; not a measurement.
{"formula": "FePd3", "space_group": "Pm-3m", "property": "cell", "units": {"volume": "Å³ per atom", "a": "Å"}, "notes": ["A calculated cell leaves out zero-point and thermal expansion, unless its method names them.", "The starting structure is a calculated one from the Materials Project, with 4 atoms in the primitive cell.", "Each ground state has the lowest of a few collinear magnetic orders, which needn't be the real crystal's.", "A method without structure_from relaxed the crystal itself. Its time sums all of its runs on this crystal, with any search of magnetic orders. A method with structure_from starts from that ground state, whose runs its time leaves out, and so does one with relaxed_again_from, which then relaxes the crystal by its own method. Runs on elements and free atoms, which many crystals share, are mostly left out too. Machines differ, so like runs' times can differ severalfold. K-points are counted before symmetry."], "calculated": {"learned potentials": [{"method": "MACE-MPA-0 (a learned potential that was trained on PBE), at its own relaxed structure and not DFT's", "program": "UPET 0.3.1; MACE 0.3.16; ASE 3.30", "calculation": "a look by learned potentials", "values": {"volume": 14.8}, "vCPU_hours": 0.59, "longest_run": "The learned potentials MACE-MPA-0, PET-MAD, PET-OMat and PET-OMATPES, relaxation in each (12 atoms): 37 s on 4 vCPUs (AMD EPYC)", "time_is_shared_with": ["PET-OMATPES", "PET-OMat"]}, {"method": "PET-OMat (a learned potential that was trained on PBE), at its own relaxed structure and not DFT's", "program": "UPET 0.3.1; MACE 0.3.16; ASE 3.30", "calculation": "a look by learned potentials", "values": {"volume": 14.69}, "vCPU_hours": 0.59, "longest_run": "The learned potentials MACE-MPA-0, PET-MAD, PET-OMat and PET-OMATPES, relaxation in each (12 atoms): 37 s on 4 vCPUs (AMD EPYC)", "time_is_shared_with": ["PET-OMATPES", "MACE-MPA-0"]}, {"method": "PET-OMATPES (a learned potential that was trained on r²SCAN), at its own relaxed structure and not DFT's", "program": "UPET 0.3.1; MACE 0.3.16; ASE 3.30", "calculation": "a look by learned potentials", "values": {"volume": 14.42}, "vCPU_hours": 0.59, "longest_run": "The learned potentials MACE-MPA-0, PET-MAD, PET-OMat and PET-OMATPES, relaxation in each (12 atoms): 37 s on 4 vCPUs (AMD EPYC)", "time_is_shared_with": ["PET-OMat", "MACE-MPA-0"]}], "the local density approximation": [{"method": "LDA", "program": "our DFT code", "values": {"volume": 13.59, "a": 3.788}, "magnetic_order": "ferromagnetic", "vCPU_hours": 0.12, "longest_run": "Our DFT code, LDA single point (8 atoms, 2,000 k-points, spin-polarised): 22 s on 4 vCPUs (AMD EPYC)"}], "GGAs": [{"method": "AM05", "program": "VASP 6.6.1", "values": {"volume": 13.96, "a": 3.822}, "magnetic_order": "ferromagnetic"}, {"method": "BLYP", "program": "our DFT code", "values": {"volume": 15.58, "a": 3.965}, "magnetic_order": "ferromagnetic", "vCPU_hours": 0.23, "longest_run": "Our DFT code, BLYP single point (16 atoms, 256 k-points, spin-polarised, light settings): 37 s on 4 vCPUs (Intel Xeon)"}, {"method": "PBE", "program": "VASP 6.6.1", "values": {"volume": 14.71, "a": 3.89}, "magnetic_order": "ferromagnetic"}, {"method": "PBE", "program": "our DFT code", "values": {"volume": 14.72, "a": 3.89}, "magnetic_order": "ferromagnetic", "vCPU_hours": 0.21, "longest_run": "Our DFT code, PBE single point (8 atoms, 810 k-points, spin-polarised): 28 s on 4 vCPUs (Intel Xeon)"}, {"method": "PBEsol", "program": "our DFT code", "values": {"volume": 14.01, "a": 3.827}, "magnetic_order": "ferromagnetic", "vCPU_hours": 0.18, "longest_run": "Our DFT code, PBEsol single point (8 atoms, 810 k-points, spin-polarised): 22 s on 4 vCPUs (Intel Xeon)"}, {"method": "PBEsol", "program": "VASP 6.6.1", "values": {"volume": 14.02, "a": 3.827}, "magnetic_order": "ferromagnetic"}, {"method": "revPBE", "program": "our DFT code", "values": {"volume": 15.01, "a": 3.916}, "magnetic_order": "ferromagnetic", "vCPU_hours": 0.19, "longest_run": "Our DFT code, revPBE single point (16 atoms, 256 k-points, spin-polarised, light settings): 37 s on 4 vCPUs (Intel Xeon)"}, {"method": "RPBE", "program": "our DFT code", "values": {"volume": 15.14, "a": 3.927}, "magnetic_order": "ferromagnetic", "vCPU_hours": 0.17, "longest_run": "Our DFT code, RPBE single point (16 atoms, 256 k-points, spin-polarised, light settings): 17 s on 4 vCPUs (AMD EPYC)"}], "GGAs with dispersion forces": [{"method": "BEEF-vdW", "program": "VASP 6.6.1", "values": {"volume": 15.11, "a": 3.924}, "magnetic_order": "ferromagnetic"}, {"method": "optB86b-vdW", "program": "VASP 6.6.1", "values": {"volume": 14.34, "a": 3.857}, "magnetic_order": "ferromagnetic"}, {"method": "optB88-vdW", "program": "VASP 6.6.1", "values": {"volume": 14.67, "a": 3.886}, "magnetic_order": "ferromagnetic"}, {"method": "PBE+D3", "program": "our DFT code", "values": {"volume": 14.19, "a": 3.843}, "magnetic_order": "ferromagnetic", "vCPU_hours": 0.18, "longest_run": "Our DFT code, PBE+D3 single point (8 atoms, 810 k-points, spin-polarised): 27 s on 4 vCPUs (Intel Xeon)"}, {"method": "rev-vdW-DF2", "program": "VASP 6.6.1", "values": {"volume": 14.39, "a": 3.861}, "magnetic_order": "ferromagnetic"}, {"method": "revPBE+D3", "program": "our DFT code", "values": {"volume": 13.98, "a": 3.824}, "magnetic_order": "ferromagnetic", "vCPU_hours": 0.18, "longest_run": "Our DFT code, revPBE+D3 single point (8 atoms, 810 k-points, spin-polarised): 24 s on 4 vCPUs (Intel Xeon)"}, {"method": "rVV10", "program": "VASP 6.6.1", "values": {"volume": 15.04, "a": 3.918}, "magnetic_order": "ferromagnetic"}, {"method": "vdW-DF-cx", "program": "VASP 6.6.1", "values": {"volume": 14.12, "a": 3.837}, "magnetic_order": "ferromagnetic"}, {"method": "vdW-DF2", "program": "VASP 6.6.1", "values": {"volume": 16.18, "a": 4.015}, "magnetic_order": "ferromagnetic"}, {"method": "vdW-DF3-opt2", "program": "VASP 6.6.1", "values": {"volume": 14.34, "a": 3.856}, "magnetic_order": "ferromagnetic"}], "meta-GGAs": [{"method": "LAK", "program": "VASP 6.6.1", "values": {"volume": 15.44, "a": 3.953}, "magnetic_order": "ferromagnetic"}, {"method": "MS2", "program": "VASP 6.6.1", "notes": ["In our tests on magnetic metals, MS2's runs in VASP on one structure settled in states up to 0.17 eV per atom apart."], "values": {"volume": 14.12, "a": 3.837}, "magnetic_order": "ferromagnetic"}, {"method": "OFR2", "program": "VASP 6.6.1", "values": {"volume": 14.11, "a": 3.836}, "magnetic_order": "ferromagnetic"}, {"method": "revTPSS", "program": "VASP 6.6.1", "values": {"volume": 14.06, "a": 3.831}, "magnetic_order": "ferromagnetic"}, {"method": "r²SCAN", "program": "our DFT code", "values": {"volume": 14.38, "a": 3.861}, "magnetic_order": "ferromagnetic", "vCPU_hours": 0.28, "longest_run": "Our DFT code, r²SCAN relaxation (4 atoms, 3,456 k-points, spin-polarised, 5 steps): 55 s on 4 vCPUs (AMD EPYC 7R43)"}, {"method": "r²SCAN", "program": "VASP 6.6.1", "values": {"volume": 14.4, "a": 3.862}, "magnetic_order": "ferromagnetic"}, {"method": "r²SCAN", "program": "ABINIT 10.8.3", "values": {"volume": 14.48, "a": 3.869}, "magnetic_order": "ferromagnetic"}, {"method": "r²SCAN+D3", "program": "our DFT code", "values": {"volume": 14.16, "a": 3.84}, "magnetic_order": "ferromagnetic", "vCPU_hours": 0.27, "longest_run": "Our DFT code, r²SCAN+D3 single point (16 atoms, 256 k-points, spin-polarised, light settings): 19 s on 16 vCPUs (Intel Xeon)"}, {"method": "r²SCAN+D4", "program": "our DFT code", "values": {"volume": 14.27, "a": 3.851}, "magnetic_order": "ferromagnetic", "vCPU_hours": 0.39, "longest_run": "Our DFT code, r²SCAN+D4 single point (16 atoms, 256 k-points, spin-polarised, light settings): 45 s on 16 vCPUs (Intel Xeon)"}, {"method": "r²SCAN+rVV10", "program": "our DFT code", "values": {"volume": 14.2, "a": 3.844}, "magnetic_order": "ferromagnetic", "vCPU_hours": 0.28, "longest_run": "Our DFT code, r²SCAN+rVV10 single point (8 atoms, 432 k-points, spin-polarised, light settings): 18 s on 4 vCPUs (Intel Xeon)"}, {"method": "r²SCAN-L", "program": "VASP 6.6.1", "values": {"volume": 14.71, "a": 3.89}, "magnetic_order": "ferromagnetic"}], "hybrid functionals": [{"method": "B3LYP", "program": "our DFT code", "values": {"volume": 15.22, "a": 3.934}, "magnetic_order": "ferromagnetic", "vCPU_hours": 10, "longest_run": "Our DFT code, B3LYP relaxation (8 atoms, 216 k-points, spin-polarised, 6 steps): 20 min on 16 vCPUs (Intel Xeon)"}, {"method": "HSE06", "program": "our DFT code", "values": {"volume": 14.48, "a": 3.869}, "magnetic_order": "ferromagnetic", "vCPU_hours": 6.1, "longest_run": "Our DFT code, HSE06 relaxation (8 atoms, 216 k-points, spin-polarised, 4 steps): 12 min on 16 vCPUs (AMD EPYC)"}, {"method": "HSE06+D3", "program": "our DFT code", "values": {"volume": 13.85, "a": 3.813}, "magnetic_order": "ferromagnetic", "vCPU_hours": 5.8, "longest_run": "Our DFT code, HSE06+D3 relaxation (8 atoms, 216 k-points, spin-polarised, 6 steps): 10 min on 16 vCPUs (Intel Xeon)"}, {"method": "HSEsol", "program": "our DFT code", "values": {"volume": 14.04, "a": 3.829}, "magnetic_order": "ferromagnetic", "vCPU_hours": 5.6, "longest_run": "Our DFT code, HSEsol relaxation (8 atoms, 216 k-points, spin-polarised, 6 steps): 11 min on 16 vCPUs (AMD EPYC)"}, {"method": "PBE0", "program": "our DFT code", "values": {"volume": 14.49, "a": 3.87}, "magnetic_order": "ferromagnetic", "vCPU_hours": 6.5, "longest_run": "Our DFT code, PBE0 relaxation (8 atoms, 216 k-points, spin-polarised, 5 steps): 8.8 min on 16 vCPUs (AMD EPYC)"}, {"method": "r²SCAN0", "program": "our DFT code", "values": {"volume": 14.31, "a": 3.854}, "magnetic_order": "ferromagnetic", "vCPU_hours": 6.2, "longest_run": "Our DFT code, r²SCAN0 relaxation (8 atoms, 216 k-points, spin-polarised, 5 steps): 7.4 min on 16 vCPUs (AMD EPYC)"}, {"method": "r²SCANh", "program": "our DFT code", "values": {"volume": 14.36, "a": 3.858}, "magnetic_order": "ferromagnetic", "vCPU_hours": 3.1, "longest_run": "Our DFT code, r²SCANh relaxation (8 atoms, 216 k-points, spin-polarised, 4 steps): 4.5 min on 16 vCPUs (AMD EPYC)"}]}, "without_a_value": [{"methods": ["PBE+U in our DFT code"], "why": "Our set-up doesn't run it: PBE+U's Hubbard U and elements' energies were fitted to oxides, and don't hold in an alloy."}, {"methods": ["SCAN in VASP"], "why": "Our set-up doesn't run it."}]}